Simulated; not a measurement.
{"formula": "Mg2Ir2Zn3", "space_group": "C2/m", "property": "Bader charges", "method": {"name": "r²SCAN, with Bader's analysis of the density", "program": "our DFT code", "known_error": "In our tests on over 100 crystals, our DFT code's and VASP's mean charges of an element differed by 0.01 e in the median, and by about 0.3 e at most, in perchlorates, where our DFT code's match a calculation with all the electrons."}, "notes": ["Sites are numbered by element in the order of the structure's list, and are given only where an element's atoms differ by 0.05 e or more.", "A Bader charge is not an oxidation state: in a salt it's usually smaller, and in an alloy it also counts how the atoms share the space.", "Our own script averages the atoms' charges, and gives any maximum of the density on a bond between two like atoms of a non-metal or metalloid to those atoms.", "Electrons between the atoms, as in an electride, count as an atom's unless the density has a maximum there.", "The values leave out spin–orbit coupling."], "values": {"mean_charges_e": {"Mg": 1.59, "Ir": -1.82, "Zn": 0.15}, "charges_of_unlike_sites_e": {"Zn1": 0.28, "Zn2": 0.09}, "mean_basin_volumes_Å3": {"Mg": 6.0, "Ir": 27.4, "Zn": 15.1}}, "structure": {"cell": {"a": 8.804, "b": 4.098, "c": 6.688, "beta": 111.63}, "sites": [["Mg", "4i", 0.3625, 0, 0.2208], ["Ir", "4i", 0.3456, 0, 0.8072], ["Zn", "2a", 0, 0, 0], ["Zn", "4i", 0.1337, 0, 0.4298]], "relaxed_in": "r²SCAN", "starting_structure": "a calculated one from the Alexandria database"}, "ground_state": {"method": "r²SCAN", "program": "our DFT code", "energy_above_hull_meV_per_atom": 90, "magnetic_order": "none"}, "run_times": {"this_property": ["Our DFT code, r²SCAN single point with Bader charges (7 atoms, 810 k-points): 12 s on 16 vCPUs (Intel Xeon)."]}}